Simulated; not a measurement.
{"formula": "Ta", "space_group": "Im-3m", "property": "relaxed structure and ground state", "method": {"name": "PBE0", "program": "dft", "in_general": "The crystal is relaxed with density functional theory in a plane-wave PAW code, using PBE0, a hybrid functional with a quarter of exact exchange, with spin. DFT starts from a learned potential's guess (PET-MAD or PET-OMat) where that lies near the starting structure, and from the starting structure too where the guess goes far. A few collinear magnetic orders are tried wherever a moment survives, and the relaxation keeps the starting symmetry unless such an order lowers it. All this is at 0 K, for perfectly ordered crystals, without zero-point energy, spin–orbit coupling, a Hubbard U or long-range dispersion forces. Here r²SCAN relaxes each crystal first and searches its magnetic orders. PBE0 then relaxes it again on a coarser k-mesh, and its energy is corrected to the usual mesh by the change that r²SCAN shows between the two. In HSE06, where we tested it, that leaves an error of about 2 meV per atom in an insulator, and up to 20 in a metal. Where both functionals give a crystal no moments and a gap of over 0.15 eV, and r²SCAN shows that the coarser mesh displaces its structure, that is corrected in the same way."}, "notes": ["PBE0 began from r²SCAN's result, and ran on a coarser k-mesh. Its energy is corrected to the usual mesh by the change that r²SCAN shows between the two, which in a metal leaves it uncertain by 5 to 20 meV per atom."], "values": {"volume_Å3_per_atom": 18.06, "density_g_per_cm3": 16.64, "formation_energy_eV_per_atom": 0.0, "band_gap_eV": 0.0, "magnetic_order": "none"}, "structure": {"cell": {"a": 3.306}, "sites": [["Ta", "2a", 0, 0, 0]], "relaxed_in": "PBE0", "starting_structure": "a measured one from the Crystallography Open Database", "before_relaxation": {"space_group": "Im-3m", "cell": {"a": 3.303}, "sites": [["Ta", "2a", 0, 0, 0]]}}, "measured": ["Measured at an unlisted temperature: a = 3.303 Å (Mueller, Scripta Metallurgica, 1977; COD 1541266). The relaxed volume is 0.3% larger."], "notes_on_the_results": {"notes": ["Relaxed Ta: space group Im-3m, 1 atom in the primitive cell, 18.06 Å³ per atom, 16.64 g/cm³", "Neighbours: Ta has 14 Ta (8 at 2.86 and 6 at 3.31 Å).", "Formation energy: 0.000 eV per atom, from bcc Ta (space group Im-3m).", "Magnetism: undecided, since a faint moment is favoured on some k-meshes and not on others. The results here are for the state without moments. r²SCAN gives no moments. A start with parallel high spins in PBE0 ends with a net moment of 0.09 μB per formula unit, on 2,744 k-points. So faint a moment can come from the mesh, and it was tested on two finer ones. On 4,913 points it dies away. Held at its first size there, it raises the energy by 0.82 meV per atom. On 8,000 points it is 0.11 μB, and lowers the energy by 0.11 meV per atom.", "r²SCAN had relaxed the crystal to 18.05 Å³ per atom.", "Band gap (PBE0): none, so it is a metal."]}, "run_times": {"this_calculation": ["r²SCAN single point, 13 runs: from 1 s (1 atom, 15×15×15 k-mesh, light settings) to 10 s (2 atoms, 2,048 k-points, spin-polarised, light settings) on 4 vCPUs (Intel Xeon), summing to 48 s.", "r²SCAN relaxation, 2 runs (1 atom, 4 steps): 5 s (17×17×17 k-mesh) and 7 s (23×23×23 k-mesh) on 4 vCPUs (Intel Xeon).", "PBE0 single point, 3 runs (1 atom, 14×14×14 k-mesh): from 26 s to 61 s (spin-polarised) on 16 vCPUs (Intel Xeon), summing to 2.4 min.", "PBE0 relaxation, 2 runs (1 atom, 14×14×14 k-mesh, 4 steps): 91 s and 2.5 min (spin-polarised) on 16 vCPUs (Intel Xeon).", "PBE0 single point, 7 runs (1 atom): from 1.8 min to 17 min (both of those: 17×17×17 k-mesh, spin-polarised) on 16 vCPUs (Intel Xeon), summing to 42 min.", "PBE0 single point, with its SCF unconverged (1 atom, 20×20×20 k-mesh, spin-polarised): 19 min on 16 vCPUs (Intel Xeon).", "Together these used 18 vCPU-hours."]}}